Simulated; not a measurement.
{"formula": "Zr2Ti4Ga3C3", "space_group": "C2/c", "property": "orbital make-up of the electronic states", "method": {"name": "r²SCAN, with Löwdin's projections of the states", "program": "our DFT code", "known_error": "In our tests on 61 crystals, our DFT code and VASP agreed within 0.05 eV on a centre and 1 point on a share nine times in ten, but another choice of orbitals often changes a share by 10 to 60% of itself, and typically moves a centre by 0.1 eV, or by 0.3 for an early metal's d and 0.7 for a metal's p."}, "notes": ["Our DFT code projects the states on free atoms' orbitals, made orthogonal by Löwdin's method, and our own script averages over energy, so counts and shares are approximate.", "A shell's centre is the mean energy of the middle 80% of its filled states, over all its element's atoms, and its marks are the means around their 10% and 90% points. Its count includes its share of the bonds, so a formally empty shell has one too.", "Energies are from the Fermi level, and states are counted down to −17 eV. A shell may have gaps between its marks, so its centre is a mean and needn't be a level. Weight in a distant band can pull a mark far out, and the centre too.", "Densities of states are of both spins, and are converged to about 5%, except beside narrow peaks and in dips. Those at the Fermi level are averaged over about 0.1 eV, so beside a steep edge they take in its tail.", "The rest of the states lies in shells that aren't named, such as most elements' outer s, or in no orbital, as between the atoms. Most metals' empty p shells aren't projected on, so their neighbours' counts and shares take in part of that weight."], "values": {"filled_shells": {"Zr 4d": {"electrons_per_atom": 2.9, "centre_eV": -2.65, "lower_mark_eV": null, "upper_mark_eV": -0.5}, "Ti 3d": {"electrons_per_atom": 2.8, "centre_eV": -2.4, "lower_mark_eV": null, "upper_mark_eV": -0.5}, "Ga 4s": {"electrons_per_atom": 1.1, "centre_eV": -6.53, "lower_mark_eV": -9.1, "upper_mark_eV": -2.9}, "Ga 4p": {"electrons_per_atom": 2.4, "centre_eV": -2.87, "lower_mark_eV": null, "upper_mark_eV": -0.9}, "C 2p": {"electrons_per_atom": 3.3, "centre_eV": -3.46, "lower_mark_eV": -4.7, "upper_mark_eV": -2.3}}, "states_at_the_fermi_level_per_eV_per_atom": 0.4, "mean_states_per_eV_per_atom_in_ranges_from_the_fermi_level": {"−1.5 to 0 eV": 0.51, "−0.3 to 0 eV": 0.39, "0 to 0.3 eV": 0.43, "0 to 1.5 eV": 0.48}, "shares_at_the_fermi_level_percent": {"Ti 3d": 51, "Zr 4d": 28, "Ga 4p": 11, "C 2p": 3, "Ga 4s": 2, "the rest": 5}, "states_at_the_fermi_level_per_eV_per_atom_of_its_element": {"Zr 4d": 0.68, "Ti 3d": 0.6, "Ga 4s": 0.035, "Ga 4p": 0.17, "C 2p": 0.05}}, "structure": {"cell": {"a": 9.424, "b": 5.44, "c": 13.816, "beta": 103.16}, "sites": [["Zr", "8f", 0.0473, 0.082, 0.8957], ["Ti", "8f", 0.1102, 0.4127, 0.0808], ["Ti", "8f", 0.2251, 0.4183, 0.4192], ["Ga", "4e", 0, 0.4703, 0.25], ["Ga", "8f", 0.2228, 0.1388, 0.2503], ["C", "4c", 0.25, 0.25, 0], ["C", "8f", 0.0844, 0.2532, 0.5001]], "relaxed_in": "r²SCAN", "starting_structure": "a calculated one from the Open Quantum Materials Database"}, "ground_state": {"method": "r²SCAN", "program": "our DFT code", "energy_above_hull_meV_per_atom": 3, "magnetic_order": "none"}, "notes_on_the_results": {"notes": ["Part of Zr 4d lies far down, among the s bands, which pull its lower mark down to −7.6 eV, so that isn't given as a value.", "Part of Ti 3d lies far down, among the s bands, which pull its lower mark down to −6.5 eV, so that isn't given as a value.", "Part of Ga 4p lies far down, among the s bands, which pull its lower mark down to −7.4 eV, so that isn't given as a value.", "Within 1.5 eV of the Fermi level the density of states, per eV and atom and averaged over about 0.1 eV, is highest (0.85) at −1.30 eV. It stays above half of that from −1.93 to −0.83 eV, which reaches beyond those 1.5 eV. Within 1.5 eV of the Fermi level it is lowest (0.29) at −0.55 eV."]}, "run_times": {"this_property": ["Our DFT code, r²SCAN single point with density of states (24 atoms, 8×8×8 k-mesh, 14×14×14 k-mesh for the density of states): 4.8 min on 16 vCPUs (AMD EPYC)."]}}